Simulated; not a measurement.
{"material": "amorphous SiO₂/largely crystalline HfO₂ with an oxide layer of 75% Ti and 25% Sr", "family": "dipole layers between amorphous silica and largely crystalline hafnia", "design": {"dopant": "Ti", "codopant": "Sr", "share": 25}, "added_cations_1e14_per_cm2": {"Sr": 1.81, "Ti": 5.44}, "method": "Learned potentials made this structure. NEP89 quenched the two films, and PET-MAD relaxed them, and then, with every mass set to 25 u, melted the middle of the stack at 5000 K, held it at 3200 K for 4.5 ps, cooled it to 1400 K in 9 ps and then to 100 K, and relaxed it. r²SCAN at 500 eV (PAW, Γ point, dipole correction) then relaxed it for up to 12 steps, towards 0.12 eV/Å. Atoms tagged 0 stayed where the potentials put them, and those tagged 2 moved as one body. The undoped stacks' and crystalline oxides' values were calculated beforehand in the DFT code, with the same PAW files. A threshold shift is the vacuum step of a blank, which is the same stack with a layer of HfO₂, less this stack's.", "check_against_measurements": "This method missed its check: for six elements, differences between mean shifts were 0.32 V off, where 0.25 was allowed and predicting no change gives 0.44. That supports a large change's direction, and not its size. The other quantities are unchecked. Measured with Sr alone, in other stacks: the most negative of five caps of unknown dose (Kirsch et al., Applied Physics Letters, 2008), whose shifts were 0.25 to 0.6 V in size (Sivasubramani et al., VLSI Symposium 2007). Measured with Ti alone, in other stacks: about +0.25 V for 1 nm of its oxide (Maeng et al., Applied Physics Letters 96, 082905, 2010).", "limits": "There is no silicon channel, gate metal or fixed charge, and the layer was put at the interface by hand. The potentials have no explicit long-range electrostatics. PET-MAD's energies favour large dipoles more than r²SCAN's do, so it probably exaggerates differences between layers. The slab's free faces can set its gap. The melt's height is fixed by an assumed volume for each oxide, which the added thickness mostly repeats.", "note": "This is one small glass. Its step scatters from glass to glass by 0.6 to 1.2 V, depending on the layer, so only the mean of many is a prediction. A state's shares are as the DFT code divides it among the atoms, and another division would give other shares.", "zero_of_the_shifts": "The blank only adds HfO₂ to HfO₂, which should shift nothing, yet its vacuum step lies 0.26 ± 0.05 V from that of the stack with no layer, for an unknown cause. So the zero of these shifts is unsure by about that much, and those from the blank were mostly more negative than the measured ones.", "threshold_shift_of_all_cells_V": {"mean": -0.443, "standard_error": 0.079, "cells": 128, "mean_from_the_stack_with_no_layer": -0.178}, "r2SCAN": {"vacuum_step_hafnia_less_silica_eV": -0.339, "slab_gap_eV": 2.412, "highest_filled_state_shares": {"Si": 0.0, "O": 0.94, "Hf": 0.06, "Sr": 0.0, "Ti": 0.0}, "lowest_empty_state_shares": {"Si": 0.01, "O": 0.21, "Hf": 0.02, "Sr": 0.0, "Ti": 0.75}, "threshold_shift_V": -1.494, "largest_force_left_eV_per_angstrom": 0.107, "dopants": {"Sr": {"effective_coordination_number": 5.9, "oxygen_bond_angstrom": 2.564, "share_of_its_oxygens_on_Si": 0.8, "share_of_its_oxygens_on_Hf": 0.13}, "Ti": {"effective_coordination_number": 4.26, "oxygen_bond_angstrom": 1.86, "share_of_its_oxygens_on_Si": 0.54, "share_of_its_oxygens_on_Hf": 0.46}}, "Si_O_Si_bridges": 40, "oxygens_on_one_Si": 17, "O_O_bonds": 0}, "structure_from_the_learned_potentials": {"cell_angstrom": [10.5, 10.5, 29.0], "elements": "Si O O O O Si O Si O O O O O O O O Si O O O O Si Si O Si Si Si Si O O O O O O O O O Si O O O Si Si O O O Si O Si Si Si Si O O Si O O O O O O O Si Si O O Si Si O Si O O Hf O O O Hf O O Hf O Hf Hf Hf O O O Hf Hf Hf O O O O O O O O O O O Hf O Hf Hf O O O Hf Hf O Hf O Hf O O O O O Hf Hf O O O O O Hf O O O O Hf Hf O Hf O O O O O O O Hf Hf O Sr Ti O O O Sr O Ti O Ti O O O O O O Ti O Ti O Ti", "tags": "1111100110011010000000000111011101111111110010011001101101101011000000012121111111212112121212121221222211211111112122222122211122122111222212221111111111111111111111", "positions_angstrom": [[0.208, 7.061, 13.327], [5.472, 2.984, 10.145], [0.151, 1.356, 15.68], [9.879, 8.259, 12.545], [2.789, 8.442, 11.021], [8.188, 0.898, 6.771], [1.486, 5.811, 5.122], [2.765, 9.998, 10.954], [9.592, 3.783, 15.5], [5.612, 6.841, 7.119], [10.018, 4.666, 8.382], [8.048, 3.166, 9.609], [0.442, 10.077, 19.922], [2.063, 1.444, 7.742], [8.805, 9.001, 10.277], [3.98, 1.221, 5.794], [5.26, 0.381, 6.364], [0.76, 6.857, 7.438], [5.217, 0.581, 7.965], [10.128, 4.132, 5.875], [8.543, 2.496, 7.098], [6.962, 6.324, 7.917], [1.515, 7.2, 6.031], [6.756, 0.891, 5.959], [4.861, 9.972, 9.073], [0.793, 4.688, 11.21], [9.34, 2.41, 10.286], [0.516, 2.88, 15.416], [9.312, 0.175, 5.797], [4.05, 0.174, 10.232], [6.654, 4.359, 11.62], [2.054, 3.969, 11.875], [3.102, 7.544, 6.245], [7.525, 9.514, 12.452], [4.231, 3.674, 12.473], [2.76, 0.238, 12.416], [6.265, 9.41, 9.684], [4.288, 5.818, 14.627], [1.481, 0.069, 10.08], [10.261, 1.672, 9.163], [6.489, 5.396, 9.183], [5.516, 3.08, 11.814], [1.259, 4.335, 5.836], [4.125, 8.691, 8.38], [1.408, 5.45, 9.834], [7.865, 5.227, 7.052], [2.407, 1.551, 6.112], [7.739, 6.943, 11.688], [7.94, 4.183, 15.427], [0.943, 5.465, 8.259], [9.067, 4.085, 7.131], [7.74, 9.161, 9.072], [1.355, 3.64, 16.571], [0.387, 9.993, 7.661], [8.461, 8.39, 11.752], [1.163, 3.038, 13.941], [1.448, 0.438, 5.416], [8.901, 1.396, 11.487], [3.456, 2.244, 14.25], [7.754, 7.709, 8.35], [10.134, 3.634, 10.985], [8.077, 10.421, 8.116], [6.736, 4.024, 9.995], [2.767, 3.534, 13.39], [0.643, 8.482, 5.479], [5.111, 9.277, 6.04], [0.287, 9.986, 6.038], [4.492, 8.036, 6.923], [2.027, 2.975, 5.378], [0.948, 0.635, 8.663], [1.867, 4.512, 7.339], [7.642, 4.53, 13.896], [8.462, 9.884, 22.339], [10.279, 9.204, 14.98], [4.581, 9.877, 23.825], [5.928, 0.261, 18.83], [1.979, 9.668, 18.705], [7.634, 9.703, 16.165], [5.227, 10.047, 14.553], [2.483, 6.484, 18.389], [0.596, 9.611, 17.185], [7.391, 9.626, 18.199], [0.628, 1.122, 23.436], [6.01, 8.445, 15.496], [7.347, 1.135, 22.056], [8.965, 6.307, 20.178], [2.498, 10.151, 15.037], [5.879, 1.13, 23.45], [7.565, 6.284, 18.336], [3.219, 6.368, 22.345], [3.4, 9.917, 20.197], [1.772, 9.87, 23.864], [6.293, 6.411, 19.845], [4.582, 6.371, 23.827], [3.485, 6.347, 20.159], [1.774, 6.367, 23.864], [5.112, 4.83, 15.58], [7.027, 6.383, 23.878], [1.777, 2.868, 23.863], [6.33, 7.876, 17.446], [4.632, 4.627, 21.862], [0.63, 8.12, 23.441], [4.628, 1.125, 21.864], [0.629, 4.62, 23.44], [2.399, 3.155, 18.305], [1.093, 6.562, 16.704], [4.585, 2.879, 23.819], [9.975, 6.333, 14.587], [9.668, 1.146, 19.664], [9.876, 8.227, 19.824], [3.781, 4.875, 18.02], [4.344, 1.068, 19.605], [8.624, 0.832, 14.238], [10.089, 4.397, 19.766], [9.874, 1.134, 21.852], [2.911, 8.312, 17.471], [9.879, 8.129, 21.857], [4.632, 8.12, 21.867], [9.832, 9.884, 23.81], [5.878, 4.63, 23.452], [8.465, 6.383, 22.345], [8.017, 5.599, 16.262], [7.35, 8.132, 22.059], [7.028, 2.881, 23.872], [7.024, 9.881, 23.869], [8.432, 9.826, 20.149], [4.937, 5.023, 19.827], [8.75, 7.983, 18.198], [2.101, 1.12, 22.048], [9.833, 6.378, 23.818], [8.702, 2.901, 20.21], [8.463, 2.884, 22.341], [3.218, 9.871, 22.346], [1.436, 4.861, 19.122], [1.633, 8.498, 15.744], [4.199, 7.302, 15.269], [9.876, 4.632, 21.856], [2.105, 8.118, 22.055], [7.349, 4.637, 22.061], [2.101, 4.619, 22.05], [1.202, 7.694, 19.366], [9.835, 2.88, 23.812], [5.88, 8.127, 23.454], [3.217, 2.872, 22.342], [2.604, 1.066, 18.43], [3.245, 6.367, 11.661], [3.731, 0.455, 14.04], [6.386, 4.435, 18.353], [7.068, 7.326, 14.307], [9.462, 5.144, 18.038], [0.421, 0.346, 13.214], [4.431, 2.423, 17.663], [7.661, 0.783, 12.798], [7.031, 3.043, 16.088], [6.943, 6.016, 13.082], [3.638, 2.998, 20.125], [0.418, 5.945, 12.143], [0.542, 2.556, 19.191], [5.099, 6.066, 13.188], [1.62, 7.634, 13.83], [6.101, 1.784, 12.558], [5.489, 3.673, 16.956], [2.922, 5.035, 14.146], [9.485, 10.406, 16.036], [8.911, 0.548, 17.886], [10.115, 5.57, 16.284]]}, "structure_after_r2SCAN": {"cell_angstrom": [10.5, 10.5, 29.0], "elements": "Si O O O O Si O Si O O O O O O O O Si O O O O Si Si O Si Si Si Si O O O O O O O O O Si O O O Si Si O O O Si O Si Si Si Si O O Si O O O O O O O Si Si O O Si Si O Si O O Hf O O O Hf O O Hf O Hf Hf Hf O O O Hf Hf Hf O O O O O O O O O O O Hf O Hf Hf O O O Hf Hf O Hf O Hf O O O O O Hf Hf O O O O O Hf O O O O Hf Hf O Hf O O O O O O O Hf Hf O Sr Ti O O O Sr O Ti O Ti O O O O O O Ti O Ti O Ti", "tags": "1111100110011010000000000111011101111111110010011001101101101011000000012121111111212112121212121221222211211111112122222122211122122111222212221111111111111111111111", "positions_angstrom": [[0.238, 7.212, 13.349], [5.501, 3.074, 10.231], [0.175, 1.616, 15.697], [9.926, 8.416, 12.559], [2.806, 8.569, 11.121], [8.188, 0.898, 6.771], [1.486, 5.811, 5.122], [2.783, 10.118, 10.989], [9.587, 4.021, 15.599], [5.612, 6.841, 7.119], [10.018, 4.666, 8.382], [8.085, 3.235, 9.638], [0.439, 10.45, 19.933], [2.063, 1.444, 7.742], [8.813, 9.063, 10.271], [3.98, 1.221, 5.794], [5.26, 0.381, 6.364], [0.76, 6.857, 7.438], [5.217, 0.581, 7.965], [10.128, 4.132, 5.875], [8.543, 2.496, 7.098], [6.962, 6.324, 7.917], [1.515, 7.2, 6.031], [6.756, 0.891, 5.959], [4.861, 9.972, 9.073], [0.822, 4.806, 11.238], [9.397, 2.488, 10.293], [0.522, 3.15, 15.476], [9.312, 0.175, 5.797], [4.072, 0.219, 10.218], [6.724, 4.472, 11.664], [2.098, 4.122, 11.916], [3.102, 7.544, 6.245], [7.584, 9.673, 12.472], [4.278, 3.87, 12.546], [2.779, 0.437, 12.404], [6.258, 9.394, 9.68], [4.341, 6.042, 14.669], [1.496, 0.11, 10.078], [10.275, 1.708, 9.159], [6.506, 5.428, 9.196], [5.552, 3.242, 11.895], [1.259, 4.335, 5.836], [4.125, 8.691, 8.38], [1.411, 5.51, 9.826], [7.865, 5.227, 7.052], [2.407, 1.551, 6.112], [7.787, 7.078, 11.745], [7.941, 4.415, 15.53], [0.943, 5.465, 8.259], [9.067, 4.085, 7.131], [7.739, 9.163, 9.074], [1.347, 3.936, 16.628], [0.387, 9.993, 7.661], [8.502, 8.528, 11.781], [1.176, 3.339, 14.011], [1.448, 0.438, 5.416], [8.962, 1.495, 11.507], [3.439, 2.435, 14.291], [7.754, 7.709, 8.35], [10.197, 3.71, 10.999], [8.077, 10.421, 8.116], [6.775, 4.09, 10.051], [2.793, 3.748, 13.452], [0.643, 8.482, 5.479], [5.111, 9.277, 6.04], [0.287, 9.986, 6.038], [4.492, 8.036, 6.923], [2.027, 2.975, 5.378], [0.948, 0.635, 8.663], [1.867, 4.512, 7.339], [7.629, 4.691, 13.987], [8.456, 10.264, 22.397], [10.258, 9.44, 15.016], [4.575, 10.257, 23.883], [5.919, 0.584, 18.903], [1.982, 10.015, 18.735], [7.658, 9.984, 16.211], [5.222, 10.276, 14.6], [2.485, 6.821, 18.454], [0.575, 9.912, 17.211], [7.392, 9.97, 18.259], [0.621, 1.503, 23.494], [6.047, 8.69, 15.548], [7.341, 1.515, 22.114], [8.966, 6.663, 20.229], [2.458, 10.379, 15.015], [5.873, 1.51, 23.508], [7.569, 6.624, 18.412], [3.213, 6.748, 22.403], [3.377, 10.283, 20.241], [1.766, 10.25, 23.922], [6.296, 6.77, 19.906], [4.575, 6.752, 23.885], [3.486, 6.717, 20.206], [1.768, 6.748, 23.922], [5.16, 5.057, 15.625], [7.02, 6.764, 23.936], [1.77, 3.249, 23.921], [6.341, 8.183, 17.497], [4.625, 5.008, 21.92], [0.623, 8.501, 23.499], [4.621, 1.505, 21.922], [0.622, 5.0, 23.498], [2.395, 3.495, 18.385], [1.073, 6.855, 16.749], [4.578, 3.26, 23.877], [9.969, 6.501, 14.591], [9.656, 1.51, 19.714], [9.88, 8.599, 19.886], [3.789, 5.214, 18.074], [4.341, 1.421, 19.668], [8.638, 1.055, 14.257], [10.087, 4.756, 19.84], [9.868, 1.515, 21.91], [2.892, 8.63, 17.485], [9.873, 8.509, 21.915], [4.626, 8.5, 21.925], [9.826, 10.264, 23.868], [5.872, 5.01, 23.51], [8.458, 6.764, 22.403], [8.022, 5.852, 16.326], [7.343, 8.512, 22.117], [7.021, 3.261, 23.93], [7.018, 10.261, 23.927], [8.426, 10.192, 20.199], [4.933, 5.386, 19.894], [8.741, 8.336, 18.275], [2.094, 1.5, 22.106], [9.827, 6.758, 23.876], [8.698, 3.269, 20.264], [8.456, 3.264, 22.399], [3.211, 10.251, 22.404], [1.433, 5.212, 19.183], [1.586, 8.747, 15.785], [4.27, 7.529, 15.299], [9.87, 5.012, 21.914], [2.099, 8.499, 22.113], [7.343, 5.017, 22.119], [2.095, 5.0, 22.108], [1.198, 8.056, 19.406], [9.829, 3.26, 23.87], [5.874, 8.508, 23.512], [3.211, 3.252, 22.4], [2.589, 1.413, 18.464], [3.263, 6.494, 11.725], [3.728, 0.651, 14.055], [6.392, 4.768, 18.453], [7.095, 7.542, 14.372], [9.479, 5.488, 18.101], [0.448, 0.557, 13.275], [4.448, 2.74, 17.79], [7.696, 0.949, 12.82], [7.057, 3.29, 16.25], [6.99, 6.211, 13.173], [3.614, 3.359, 20.193], [0.456, 6.089, 12.154], [0.539, 2.911, 19.26], [5.147, 6.261, 13.222], [1.621, 7.816, 13.892], [6.122, 1.942, 12.638], [5.513, 3.969, 17.07], [2.974, 5.258, 14.189], [9.5, 10.665, 16.104], [8.904, 0.882, 17.928], [10.123, 5.834, 16.346]]}, "run_times": ["melt and quench of 2 cells with the learned potential PET-MAD, 64 runs (166 atoms): 2,059 to 6,243 s each on 4 vCPUs (AMD EPYC, Intel Xeon).", "r²SCAN relaxation, 128 runs (166 atoms): 95 to 902 s each on 16 vCPUs (AMD EPYC, Intel Xeon).", "HSE06 single point, 4 runs (166 atoms): 474 to 616 s each on 16 vCPUs (AMD EPYC)."]}